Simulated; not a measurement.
{"material": "amorphous Ge₅₀Ga₁₆S₃₄", "nominal_atomic_percent": {"Ga": 16.0, "Ge": 50.0, "S": 34.0}, "how_its_cells_were_made": "A learned potential (a NEP) cooled 6 melts of about 100 atoms (starting temperature 1200 K) at 0.7 K/ps, under 0.3 GPa, and another, PET-MAD, annealed them. VASP, in r²SCAN+rVV10 without spin, then relaxed each glass's atoms and volume at 0 K. The melts were cooled under a load, which was chosen to bring six trial glasses near their measured densities. So fast a quench leaves more disorder than a real glass has, and the composition may really crystallise or unmix.", "cell": "Number 3 of 6. One cell's values scatter about the glass's.", "atoms_in_the_cell": {"Ga": 16, "Ge": 50, "S": 34}, "structure": {"method": "A learned potential's quench, last relaxed in r²SCAN+rVV10 by our DFT code.", "cubic_cell_side_angstrom": 13.077, "positions_angstrom": {"Ga": [[11.93, 0.22, 10.33], [7.74, 0.47, 5.65], [8.89, 6.37, 10.67], [1.72, 2.83, 10.72], [11.11, 6.5, 0.88], [6.74, 8.48, 8.98], [2.65, 8.1, 7.64], [5.85, 4.38, 10.75], [12.66, 0.72, 3.39], [8.52, 12.36, 11.85], [2.7, 4.61, 5.2], [10.69, 4.17, 3.84], [5.42, 8.01, 12.53], [9.76, 8.21, 7.58], [9.08, 9.65, 0.91], [6.28, 1.97, 0.68]], "Ge": [[3.07, 0.51, 5.21], [3.3, 7.79, 3.04], [11.93, 11.65, 0.46], [10.2, 8.4, 5.16], [6.78, 6.26, 7.96], [5.13, 10.74, 5.99], [3.96, 11.35, 0.81], [3.33, 1.19, 11.49], [9.09, 1.46, 8.21], [4.96, 1.84, 4.27], [4.74, 9.37, 8.04], [0.53, 9.78, 1.21], [5.89, 6.43, 5.62], [2.54, 0.33, 0.67], [3.96, 0.26, 9.31], [0.5, 8.77, 6.47], [0.28, 9.72, 10.29], [12.54, 5.85, 8.73], [2.0, 6.43, 11.57], [3.84, 10.92, 9.69], [1.82, 4.19, 2.94], [11.8, 4.62, 10.78], [2.94, 11.19, 4.78], [0.76, 4.38, 12.27], [12.44, 7.63, 4.59], [0.62, 11.16, 5.7], [2.31, 0.9, 7.54], [6.48, 0.64, 9.11], [12.55, 4.07, 7.01], [13.03, 3.56, 1.4], [3.85, 9.81, 11.93], [3.41, 6.92, 5.4], [6.7, 10.29, 4.12], [13.06, 0.01, 7.15], [5.21, 4.82, 2.07], [6.22, 11.45, 1.82], [5.35, 7.2, 1.8], [3.31, 3.73, 0.96], [11.32, 1.85, 6.74], [5.16, 4.39, 4.48], [2.66, 10.14, 2.51], [9.72, 3.1, 10.18], [9.14, 10.53, 4.5], [1.63, 8.8, 12.23], [6.6, 7.88, 3.77], [8.83, 7.08, 3.69], [1.82, 6.27, 9.14], [12.05, 8.34, 8.43], [12.88, 7.65, 2.15], [1.86, 3.31, 7.07]], "S": [[6.84, 11.89, 10.45], [9.58, 12.26, 5.8], [9.16, 6.05, 8.35], [1.41, 1.74, 4.26], [12.86, 2.16, 9.6], [10.1, 1.06, 11.54], [1.81, 10.36, 8.77], [12.57, 11.56, 3.78], [0.24, 11.88, 11.52], [6.0, 4.26, 8.52], [6.8, 0.8, 3.64], [7.64, 0.1, 0.82], [5.91, 12.77, 6.83], [10.98, 6.78, 11.62], [7.39, 8.01, 11.15], [6.96, 9.99, 0.31], [8.3, 9.78, 8.08], [10.87, 1.95, 4.39], [10.14, 10.57, 12.15], [10.82, 4.28, 1.5], [8.68, 4.97, 4.36], [4.39, 6.02, 11.61], [11.65, 11.98, 8.54], [9.79, 11.11, 2.41], [7.15, 3.85, 1.45], [8.05, 2.53, 6.5], [9.05, 7.35, 1.36], [12.44, 5.27, 4.9], [12.45, 1.39, 1.22], [8.16, 4.38, 11.49], [5.45, 2.24, 11.59], [2.76, 4.15, 9.02], [4.23, 1.68, 1.85], [1.77, 6.46, 1.92]]}}, "density": {"method": "The volume that VASP's r²SCAN+rVV10 gave after the learned potential's quench.", "known_error": "It was about 4% under the measured density in 32 chalcogenide glasses and films.", "g_per_cm3": 4.33}, "thermal_conductivity": {"method": "Calculated by the harmonic theory of Allen and Feldman, in r²SCAN+rVV10 without spin, by our plane-wave PAW DFT code. That relaxed the cell's atoms again at its volume, to 0.003 eV/Å, and found its force constants by perturbation theory, at 420 eV and Γ. They were interpolated to 4×4×4 wavevectors. The long-ranged forces of the Born charges are left out in this cell, where the filled and empty levels at that k-point, which may be a defect's, lie within 0.5 eV, and the levels there are smeared by 0.05 eV. A mode's diffusivity sums its couplings to the others by the heat flux, and we gave that sum's delta function a Gaussian's standard deviation of 0.61 meV, which is four spacings of the lower half of the modes. The modes have Bose–Einstein statistics, and the structure is frozen at every temperature. Anharmonicity, the long free paths of sound waves, any electrons' heat and a film's interfaces are left out.", "known_error": "It usually reads low, and it failed its check on changes. For about 35 chalcogenide glasses and films at room temperature, it gave a median of about 0.75 of the measured value, and 0.6 to 1.15 for eight in ten. Most bulk selenides read about 0.7, as did Ge₂Sb₂Te₅, the best-measured film, while one laboratory's films and two Te-rich glasses mostly read high. It followed the changes among bulk Ge–Ga–Se glasses, but among like tellurides it did worse than assuming none. Other temperatures are unchecked, and many such glasses soften or crystallise below 600 K.", "at_300_k_w_per_m_k": 0.334, "along_x_y_and_z_at_300_k_w_per_m_k": [0.313, 0.331, 0.359], "by_temperature_w_per_m_k": {"100 K": 0.273, "150 K": 0.306, "200 K": 0.322, "250 K": 0.33, "300 K": 0.334, "400 K": 0.339, "500 K": 0.341, "600 K": 0.343}}, "run_times": ["r²SCAN+rVV10 relaxation, perturbation theory and Allen–Feldman sums in our DFT code (100 atoms): 843 s on 16 vCPUs (AMD EPYC)."]}